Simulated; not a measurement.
{"formula": "Sc2PtCu", "space_group": "P4/mmm", "property": "electric field gradients and quadrupole couplings", "method": {"name": "r²SCAN", "program": "dft", "known_error": "These runs use's own PAW data, which differ from the ground state's."}, "notes": ["The gradients are for atoms at rest. Vzz is the tensor's principal value of largest size. A coupling is the size of eQVzz/h, for the isotope's tabulated quadrupole moment Q (Stone, IAEA, INDC(NDS)-0833, 2021).", "Spin–orbit coupling is left out, which can move the gradients at and beside Pt. In our tests it moved some heavy elements' by next to nothing, and Bi's in Bi₂Se₃ by over half.", "We haven't compared a gradient at Pt with measurement, so the known error doesn't cover it."], "caution": "Some of these results are doubtful; see the notes after them.", "values": {"sites": {"Sc": {"Vzz_1e21_V_per_m2": 1.57, "asymmetry": 0.69, "isotope": "45Sc", "quadrupole_coupling_size_MHz": 8.33, "highest_NQR_line_MHz": 1.69}, "Pt": {"Vzz_1e21_V_per_m2": 8.23, "asymmetry": 0.0, "Vzz_axis": "along c"}, "Cu": {"Vzz_1e21_V_per_m2": -0.88, "asymmetry": 0.0, "isotope": "63Cu", "quadrupole_coupling_size_MHz": 4.66, "highest_NQR_line_MHz": 2.33}}}, "structure": {"cell": {"a": 4.593, "c": 3.286}, "sites": [["Sc", "2e", 0, 0.5, 0.5], ["Pt", "1a", 0, 0, 0], ["Cu", "1c", 0.5, 0.5, 0]], "relaxed_in": "r²SCAN", "starting_structure": "a calculated one from the Open Quantum Materials Database"}, "ground_state": {"method": "r²SCAN", "program": "dft", "energy_above_hull_meV_per_atom": 18, "magnetic_order": "none"}, "notes_on_the_results": {"notes": ["By Löwdin's projections in the DFT code, Pt's d orbitals hold 9.03 electrons, and dxy + dx²−y² − (dxz + dyz)/2 − dz² is −0.01, with z along the axis of Vzz. These counts move charge from anions to cations, so they compare only between sites with like neighbours, and to about 0.03 electron. A positive imbalance makes Vzz more positive, but uneven p orbitals, which aren't counted, often outweigh it.", "The gradient at Pt is what is left of large parts that cancel.", "At Sc and Cu, a coarser mesh of k-points may change the gradient by up to a quarter, or by 0.04 × 10²¹ V/m² where it is small.", "The remaining notes are on the crystal's structure and ground state.", "The crystal lies 18 meV per atom above another structure of this formula, one from the Materials Project in space group Fm-3m."]}, "run_times": {"this_property": ["r²SCAN single point with electric field gradients (4 atoms, 13,872 k-points): 64 s on 4 vCPUs (Intel Xeon).", "r²SCAN single point with electric field gradients on a coarser k-mesh as a check (4 atoms, 5,508 k-points): 30 s on 4 vCPUs (Intel Xeon).", "r²SCAN single point (4 atoms, 2,800 k-points): 14 s on 4 vCPUs (Intel Xeon).", "Together these used 7.2 vCPU-minutes."]}}